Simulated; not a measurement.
{"formula": "Ba5In4Te4S7", "space_group": "Imm2", "property": "electric field gradients and quadrupole couplings", "method": {"name": "r²SCAN+rVV10", "program": "dft", "known_error": "In our tests on 74 crystals, 83 quadrupole couplings of various elements lay typically 10% from the measured ones, and within 25% four times in five, though small ones can be far off."}, "notes": ["The gradients are for atoms at rest. Vzz is the tensor's principal value of largest size. A coupling is the size of eQVzz/h, for the isotope's tabulated quadrupole moment Q (Stone, IAEA, INDC(NDS)-0833, 2021). A site's number counts its element's sites in the structure's order.", "Spin–orbit coupling is left out, which can move the gradients at and beside In and Te. In our tests it moved some heavy elements' by next to nothing, and Bi's in Bi₂Se₃ by over half.", "The remaining notes are on the crystal's structure and ground state.", "The gap in r²SCAN+rVV10 is typically 20 to 30% too narrow, by our tests."], "structure": {"cell": {"a": 4.392, "b": 39.106, "c": 7.358}, "sites": [["Ba", "2a", 0, 0, 0], ["Ba", "4d", 0, 0.1134, 0.1514], ["Ba", "4d", 0, 0.1846, 0.6509], ["In", "4d", 0, 0.3021, 0.6305], ["In", "4d", 0, 0.4458, 0.0096], ["Te", "4d", 0, 0.0892, 0.6533], ["Te", "4d", 0, 0.2407, 0.0639], ["S", "2b", 0, 0.5, 0.1831], ["S", "4d", 0, 0.3419, 0.8842], ["S", "4d", 0, 0.3474, 0.3982], ["S", "4d", 0, 0.4477, 0.6747]], "relaxed_in": "r²SCAN+rVV10", "starting_structure": "a measured one from the Crystallography Open Database"}, "values": {"sites": {"Ba1": {"Vzz_1e21_V_per_m2": -7.03, "asymmetry": 0.49, "isotope": "137Ba", "quadrupole_coupling_size_MHz": 40.1, "highest_NQR_line_MHz": 20.9}, "Ba2": {"Vzz_1e21_V_per_m2": -5.63, "asymmetry": 0.42, "isotope": "137Ba", "quadrupole_coupling_size_MHz": 32.1, "highest_NQR_line_MHz": 16.5}, "Ba3": {"Vzz_1e21_V_per_m2": 8.01, "asymmetry": 0.75, "isotope": "137Ba", "quadrupole_coupling_size_MHz": 45.7, "highest_NQR_line_MHz": 24.9}, "In1": {"Vzz_1e21_V_per_m2": 7.13, "asymmetry": 0.66, "Vzz_axis": "along a", "isotope": "115In", "quadrupole_coupling_size_MHz": 133, "highest_NQR_line_MHz": 21.4}, "In2": {"Vzz_1e21_V_per_m2": -4.75, "asymmetry": 0.18, "Vzz_axis": "towards a neighbouring S", "isotope": "115In", "quadrupole_coupling_size_MHz": 88.6, "highest_NQR_line_MHz": 14.7}, "Te1": {"Vzz_1e21_V_per_m2": -32.3, "asymmetry": 0.53}, "Te2": {"Vzz_1e21_V_per_m2": -36.1, "asymmetry": 0.49}, "S1": {"Vzz_1e21_V_per_m2": -9.66, "asymmetry": 0.64, "isotope": "33S", "quadrupole_coupling_size_MHz": 16.2, "highest_NQR_line_MHz": 8.64}, "S2": {"Vzz_1e21_V_per_m2": 10.0, "asymmetry": 0.24, "isotope": "33S", "quadrupole_coupling_size_MHz": 16.8, "highest_NQR_line_MHz": 8.48}, "S3": {"Vzz_1e21_V_per_m2": 8.43, "asymmetry": 0.27, "isotope": "33S", "quadrupole_coupling_size_MHz": 14.1, "highest_NQR_line_MHz": 7.16}, "S4": {"Vzz_1e21_V_per_m2": 10.1, "asymmetry": 0.09, "isotope": "33S", "quadrupole_coupling_size_MHz": 17.0, "highest_NQR_line_MHz": 8.51}}}, "ground_state": {"method": "r²SCAN+rVV10", "program": "dft", "energy_above_hull_meV_per_atom": 1, "magnetic_order": "none"}, "notes_on_the_results": {"notes": ["By Löwdin's projections, In1's p orbital along the axis of Vzz holds 0.58 electrons, and the two across it 0.57 each on average; In2's p orbital along the axis of Vzz holds 0.55 electrons, and the two across it 0.56 each on average. These counts move charge from anions to cations, so they compare only between sites with like neighbours, and to about 0.03 electron. So small an imbalance says little about the gradient."]}, "run_times": {"this_property": ["r²SCAN+rVV10 single point with electric field gradients (20 atoms, 80 k-points): 15 s on 16 vCPUs (AMD EPYC).", "r²SCAN+rVV10 single point (20 atoms, 80 k-points): 24 s on 16 vCPUs (AMD EPYC).", "Together these used 10 vCPU-minutes."]}}